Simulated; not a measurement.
{"formula": "Sc2Mg7", "space_group": "P-31m", "property": "magnetic ground state among collinear orders", "method": {"name": "r²SCAN", "program": "dft", "known_error": "On metals with no moment on V to Ni or in an f shell in our tests, it told rightly whether a magnet has a net moment or is an antiferromagnet in 4 of 7, gave moments to 7 of 18 that have no magnetic order, and made weak magnets' moments several times too large. Its competing phases and elements may have used any of our builds. Put on one zero, their energies agreed within 0.13 meV per atom in nine of ten, but about one magnetic run in fifty ended in another state."}, "notes": ["The moments are spins alone, and a site's is that within a sphere whose radius is about 0.4 of its atom's shortest bond."], "caution": "Some of these results are doubtful; see the notes after them.", "values": {"magnetic_order": "antiferromagnetic", "kind_of_order_is_decided_in_this_method": false, "net_moment_μB_per_formula_unit": 0.0, "site_moments_μB": {"Sc": [0.31, -0.31]}, "list_of_orders": [{"order": "the ground state's order (spins opposed in 1/3 of the Sc–Sc pairs at 3.22 Å and none at 7.77 Å)", "energy_meV_per_magnetic_atom": -4.0}, {"order": "spins opposed in none of the Sc–Sc pairs at 3.22 Å and all at 7.77 Å", "energy_meV_per_magnetic_atom": -2.8}, {"order": "parallel spins", "energy_meV_per_magnetic_atom": 0}, {"order": "spins opposed in 1/3 of the Sc–Sc pairs at 3.22 Å and all at 7.77 Å", "energy_meV_per_magnetic_atom": 0.2}]}, "structure": {"cell": {"a": 5.579, "c": 7.769}, "sites": [["Sc", "2c", "1/3", "2/3", 0], ["Mg", "1a", 0, 0, 0], ["Mg", "6k", 0.3295, 0, 0.3323]], "relaxed_in": "r²SCAN", "starting_structure": "a calculated one from the Alexandria database"}, "ground_state": {"method": "r²SCAN", "program": "dft", "energy_above_hull_meV_per_atom": 48}, "notes_on_the_results": {"notes": ["By their coarse meshes of k-points, the list's energies can be several meV off.", "The magnetic order is undecided, since the lowest states are too close to rank with confidence. One of them has a net moment of 0.8 μB per formula unit, and the values are for another. Spins are opposed in 1/3 of the Sc–Sc pairs at 3.22 Å. The spins form (100) layers 1.6 to 3.2 Å apart, two up and two down. DFT often gives a metal weak moments that the real one lacks, so this one's may not be real.", "This is the lowest state found from nine collinear starts. The list's distances and energies, per Sc, are from rougher runs with fewer k-points, on the structure relaxed from parallel spins. With the full k-points, and relaxed only where that promised a gain, this state lies 2.5 meV per Sc below parallel spins. Relaxing this order promised next to no gain, so its structure is the one to which the parallel start relaxed. The list leaves out the state without moments, which lies at +0.8."]}}